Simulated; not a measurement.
{"formula": "EuPO4", "space_group": "P2_1/c", "property": "relaxed structure and ground state", "method": {"name": "revPBE", "program": "dft", "in_general": "The crystal is relaxed with density functional theory in a plane-wave PAW code, using revPBE, a GGA functional, with spin. DFT starts from a learned potential's guess (PET-MAD or PET-OMat) where that lies near the starting structure, and from the starting structure too where the guess goes far. A few collinear magnetic orders are tried wherever a moment survives, and the relaxation keeps the starting symmetry unless such an order lowers it. All this is at 0 K, for perfectly ordered crystals, without zero-point energy, spin–orbit coupling, a Hubbard U or long-range dispersion forces.", "caveats": ["The ground state's runs didn't search the filling of the open d or f shell, so a state of lower energy, perhaps with a gap, may have been missed."]}, "notes": ["Eu's 4f electrons are in the valence. Functionals often place such levels poorly, and we haven't tested revPBE on them."], "caution": "Some of these results are doubtful; see the notes after them.", "structure": {"cell": {"a": 6.487, "b": 7.086, "c": 8.232, "beta": 125.53}, "sites": [["Eu", "4e", 0.1913, 0.1574, 0.288], ["P", "4e", 0.3054, 0.6608, 0.1957], ["O", "4e", 0.1179, 0.6688, 0.6176], ["O", "4e", 0.1847, 0.505, 0.2493], ["O", "4e", 0.3398, 0.5993, 0.0309], ["O", "4e", 0.4184, 0.2095, 0.1268]], "relaxed_in": "revPBE", "starting_structure": "a measured one from the Crystallography Open Database", "before_relaxation": {"space_group": "P2_1/c", "cell": {"a": 6.349, "b": 6.862, "c": 8.017, "beta": 126.26}, "sites": [["Eu", "4e", 0.1839, 0.156, 0.2815], ["P", "4e", 0.3101, 0.6615, 0.1971], ["O", "4e", 0.1184, 0.665, 0.6167], ["O", "4e", 0.1896, 0.5012, 0.2487], ["O", "4e", 0.3373, 0.6022, 0.0257], ["O", "4e", 0.4085, 0.2135, 0.1204]]}}, "values": {"volume_Å3_per_atom": 12.83, "density_g_per_cm3": 5.33, "formation_energy_eV_per_atom": -2.518, "band_gap_eV": 0.0, "magnetic_order": "ferromagnetic", "net_spin_moment_μB_per_formula_unit": 6.0, "largest_atomic_spin_moment_μB": 6.12}, "measured": ["Measured at an unlisted temperature: a = 6.349 Å, b = 6.862 Å, c = 8.017 Å and β = 126.26° (Ni et al., American Mineralogist 80, 21, 1995; COD 9001652). The relaxed volume is 9.3% larger. In the measured cell, the relaxed fractional coordinates put every atom within 0.06 Å of its measured place."], "notes_on_the_results": {"notes": ["Relaxed EuPO₄: space group P2_1/c, 24 atoms in the primitive cell, 12.83 Å³ per atom, 5.33 g/cm³", "Neighbours: Eu has 9 O at 2.45 to 2.82 Å [1 more O at 3.35 Å]. P has 4 O at 1.56 Å. O1 has 1 P at 1.56 Å and 3 Eu (1 at 2.60, 1 at 2.72 and 1 at 2.82 Å). O2 has 1 P at 1.56 Å and 2 Eu at 2.48 and 2.52 Å. O3 has 1 P at 1.56 Å and 2 Eu at 2.45 and 2.52 Å. O4 has 1 P at 1.56 Å and 2 Eu at 2.46 and 2.52 Å.", "Formation energy: −2.518 eV per atom, from bcc Eu (space group Im-3m, antiferromagnetic in revPBE), black P (space group Cmce; measured enthalpies start from red P or else from white P, which lies higher) and O₂ molecules.", "A moment of about 6 μB marks Eu as trivalent, or nearly so. The real trivalent ion has no moment in its ground state, since its orbital moment, which is left out here, cancels its spin. Functionals also tend to put its one empty majority-spin 4f level too low, which can make a gap far too narrow.", "Magnetism: ferromagnetic, with a net moment of 6.00 μB per formula unit (μ₀M = 0.908 T). The moments within atomic spheres, whose radii are about 0.4 of each atom's shortest bond and so grow with it, are Eu 6.12, O1 −0.04, O2 −0.05, O3 −0.06, O4 −0.07 μB.", "This is the lowest state found from 13 collinear starts. On the structure relaxed from parallel spins, rougher runs with fewer k-points give the states these energies in meV per Eu, by the share of Eu–Eu pairs that are opposed: parallel, 0; none at 4.12 Å, half at 4.16 Å and none at 5.96 Å, +24; none at 4.12 Å, all at 4.16 Å and none at 5.96 Å, +24; none at 4.12 Å, half at 4.16 Å and all at 5.96 Å, +25; all at 4.12 Å, none at 4.16 Å and all at 5.96 Å, +30. With each relaxed and with the full k-points, the best other state lies 23 meV per Eu higher. The list leaves out further states, from +32 up.", "Band gap (revPBE): none, so it is a metal. The density of states at the Fermi level, averaged over about 0.1 eV, is 1.27 per eV per atom. Its spin polarisation is 100%, in favour of the majority spin. It is a half-metal: the minority spin has a gap of 4.40 eV, with the Fermi level 0.38 eV above the gap's lower edge."], "on_the_method": {"caveats": ["A moment of about 6 μB marks Eu as trivalent, or nearly so. The real trivalent ion has no moment in its ground state, since its orbital moment, which is left out here, cancels its spin. Functionals also tend to put its one empty majority-spin 4f level too low, which can make a gap far too narrow."]}}, "run_times": {"this_calculation": ["The learned potential PET-OMat, first guess at the structure, which DFT may not use (24 atoms): 8 s on 4 vCPUs (AMD EPYC).", "revPBE single point, 4 runs (24 atoms, spin-polarised): from 16 s to 29 s (both of those: 60 k-points, light settings) on 4 vCPUs (AMD EPYC), summing to 90 s.", "revPBE single point, 18 runs (spin-polarised): from 7 s (24 atoms, 72 k-points, light settings) to 2.8 min (48 atoms, 144 k-points) on 16 vCPUs, summing to 8.6 min.", "revPBE relaxation, 3 runs (spin-polarised): from 41 s (24 atoms, 150 k-points, 7 steps) to 1.7 min (48 atoms, 72 k-points, 5 steps) on 16 vCPUs, summing to 3.5 min.", "revPBE single point with band energies, 2 runs (24 atoms, 288 k-points, spin-polarised): 43 s (bands at 224 k-points) and 50 s (bands at 14 k-points) on 16 vCPUs.", "Together these used 3.7 vCPU-hours."]}}